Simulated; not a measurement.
{"formula": "La2AuZn", "space_group": "Fm-3m", "property": "optical response and colour of a metal", "method": {"name": "r²SCAN", "program": "dft", "known_error": "In our tests on 21 metals, its reflectance near 633 nm missed the measured one by 4 percentage points in the median, but by 19 to 28 in copper, TiN and AuAl₂, and in an earlier test by 38 in VN."}, "notes": ["The spectrum is that of independent particles, without local fields or spin–orbit coupling. The free electrons' damping isn't calculated, but taken as 0.1 eV. The transitions between bands are smeared by 0.1 eV, and their lifetimes, which would smooth peaks and dips, are left out.", "A reflectance is a flat surface's at normal incidence, and the colour is that of its mirror reflection in daylight. They and ε are means over polarisations. The film is free-standing and has that mean ε, and the sunlight is AM1.5G. The sphere is far smaller than the wavelength, and a value for a range is a mean over photon energy. The dip is the lowest clear local minimum from 390 to 750 nm, and its place is only rough.", "r²SCAN puts the filled d bands of Au too high, so any transitions from them begin too low, in a true metal by some tenths of an eV. r²SCAN misplaces the f levels of La, so the transitions from or to them are unreliable.", "The lowest plasmon is taken as the first energy at which ε₁ rises through zero with an ε₂ under 2, or under 5 if that zero is sharp. The strongest peak of energy loss can lie far higher. Over 8 eV ε₁ often grazes zero, so the plasmon can be many eV wide, and another zero could have counted. Its energy hasn't been tested against measurement."], "structure": {"cell": {"a": 7.539}, "sites": [["La", "8c", 0.25, 0.25, 0.25], ["Au", "4a", 0, 0, 0], ["Zn", "4b", 0.5, 0.5, 0.5]], "relaxed_in": "r²SCAN", "starting_structure": "a calculated one from the Alexandria database"}, "values": {"unscreened_plasma_energy_of_free_electrons_eV": 4.88, "lowest_plasmon_eV": 9.92, "interband_onset_eV": null, "reflectance_percent": {"450 nm": 55, "550 nm": 65, "633 nm": 57, "650 nm": 57}, "permittivity_at_633_nm": {"ε1": -4.0, "ε2": 18}, "dip_in_reflectance": {"wavelength_nm": 690, "reflectance_percent": 56}, "interband_ε2": {"0.5 eV": 39, "0.75 eV": 31, "1 eV": 26, "1.25 eV": 28, "1.5 eV": 19, "2 eV": 18, "3 eV": 6.1, "5 eV": 9.3}, "plasmonic_quality_−ε1/ε2_at_633_nm": 0.22, "colour_CIELAB": {"L*": 83, "a*": -9, "b*": 5, "C*": 10}, "sunlight_absorbed_by_an_opaque_piece_percent": 37, "daylight_through_a_10_nm_film_percent": 25, "absorption_of_a_small_sphere_in_water_um2_per_um3": {"400 to 700 nm": 26, "700 to 1350 nm": 6.1}, "mean_interband_ε2_from_800_to_2500_nm": 28}, "ground_state": {"method": "r²SCAN", "program": "dft", "energy_above_hull_meV_per_atom": 51, "magnetic_order": "none"}, "notes_on_the_results": {"notes": ["The mean ε₁ first rises through zero at 3.56 eV, but with an ε₂ of 5.6 that is too damped to count as a plasmon. The lowest zero that is sharp, or has little loss, is the plasmon at 9.92 eV.", "Up to 8 eV, the mean ε₂ of the transitions between bands has local peaks of 11 at 4.9 eV and 8.0 at 5.9 eV. It is already over 1 at 0.3 eV, the lowest energy that is looked at, so no onset is given. A clear window, in which it stays under 1 just above the plasmon, is looked for only where the plasmon lies under 5 eV.", "Between 0.5 and 5 eV, a small sphere of it in water absorbs with its most prominent peak at 3.17 eV, where its cross-section for each volume is 62 μm² per μm³ and ε is −2.2 + 5.2i. The sphere's plasmon needs ε₁ near −3.5 and a small ε₂.", "The remaining notes are on the crystal's structure and ground state.", "Another structure of this formula, one from Alexandria in space group Pmma, lies 27 meV per atom below the crystal."]}, "run_times": {"this_property": ["r²SCAN single point with independent-particle optics (4 atoms, 8×8×8 k-mesh, 81 bands, k·p interpolation between the k-points): 26 s on 4 vCPUs (Intel Xeon)."]}}